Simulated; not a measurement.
{"formula": "Sc3RhInAl2Ge2", "space_group": "Amm2", "property": "orbital make-up of the electronic states", "method": {"name": "r²SCAN, with Löwdin's projections of the states", "program": "our DFT code", "known_error": "In our tests on 61 crystals, our DFT code and VASP agreed within 0.05 eV on a centre and 1 point on a share nine times in ten, but another choice of orbitals often changes a share by 10 to 60% of itself, and typically moves a centre by 0.1 eV, or by 0.3 for an early metal's d and 0.7 for a metal's p."}, "notes": ["Our DFT code projects the states on free atoms' orbitals, made orthogonal by Löwdin's method, and our own script averages over energy, so counts and shares are approximate.", "A shell's centre is the mean energy of the middle 80% of its filled states, over all its element's atoms, and its marks are the means around their 10% and 90% points. Its count includes its share of the bonds, so a formally empty shell has one too.", "Energies are from the Fermi level, and states are counted down to −12 eV, or −17 for Sc 3d, In 5s, In 5p, Al 3p, Ge 4s and Ge 4p. A shell may have gaps between its marks, so its centre is a mean and needn't be a level. Weight in a distant band can pull a mark far out, and the centre too.", "Densities of states are of both spins, and are converged to about 5%, except beside narrow peaks and in dips. Those at the Fermi level are averaged over about 0.1 eV, so beside a steep edge they take in its tail.", "The rest of the states lies in shells that aren't named, such as most elements' outer s, or in no orbital, as between the atoms. Most metals' empty p shells aren't projected on, so their neighbours' counts and shares take in part of that weight.", "The d shell of Sc is wide enough to take in part of the neighbours' states, so its weight in the filled states and at the Fermi level can be too high.", "These states are calculated without spin–orbit coupling, which would split In 5p."], "structure": {"cell": {"a": 4.085, "b": 11.626, "c": 6.858}, "sites": [["Sc", "2a", 0, 0, 0], ["Sc", "4d", 0, 0.2079, 0.3822], ["Rh", "2a", 0, 0, 0.6126], ["In", "2b", 0.5, 0, 0.347], ["Al", "4e", 0.5, 0.1178, 0.7148], ["Ge", "4e", 0.5, 0.1731, 0.0835]], "relaxed_in": "r²SCAN", "starting_structure": "a calculated one from the Open Quantum Materials Database"}, "values": {"filled_shells": {"Sc 3d": {"electrons_per_atom": 1.9, "centre_eV": -2.31, "lower_mark_eV": -6.2, "upper_mark_eV": -0.4}, "Rh 4d": {"electrons_per_atom": 8.4, "centre_eV": -3.19, "lower_mark_eV": -4.7, "upper_mark_eV": -2.0}, "In 5s": {"electrons_per_atom": 1.0, "centre_eV": -6.96, "lower_mark_eV": -10.4, "upper_mark_eV": -2.7}, "In 5p": {"electrons_per_atom": 2.3, "centre_eV": -3.85, "lower_mark_eV": -9.0, "upper_mark_eV": -1.0}, "Al 3p": {"electrons_per_atom": 2.2, "centre_eV": -3.99, "lower_mark_eV": -9.0, "upper_mark_eV": -1.1}, "Ge 4s": {"electrons_per_atom": 1.3, "centre_eV": -9.47, "lower_mark_eV": -10.9, "upper_mark_eV": -4.8}, "Ge 4p": {"electrons_per_atom": 3.2, "centre_eV": -3.45, "lower_mark_eV": -6.5, "upper_mark_eV": -1.6}}, "states_at_the_fermi_level_per_eV_per_atom": 0.33, "mean_states_per_eV_per_atom_in_ranges_from_the_fermi_level": {"−1.5 to 0 eV": 0.35, "−0.3 to 0 eV": 0.27, "0 to 0.3 eV": 0.43, "0 to 1.5 eV": 0.64}, "shares_at_the_fermi_level_percent": {"Sc 3d": 62, "Al 3p": 10, "Rh 4d": 9, "In 5p": 7, "Ge 4p": 5, "Ge 4s": 1, "the rest": 6}, "states_at_the_fermi_level_per_eV_per_atom_of_its_element": {"Sc 3d": 0.6, "Rh 4d": 0.26, "In 5s": 0.012, "In 5p": 0.19, "Al 3p": 0.15, "Ge 4s": 0.014, "Ge 4p": 0.075}}, "ground_state": {"method": "r²SCAN", "program": "our DFT code", "energy_above_hull_meV_per_atom": 24, "magnetic_order": "none"}, "notes_on_the_results": {"notes": ["Within 1.5 eV of the Fermi level the density of states, per eV and atom and averaged over about 0.1 eV, is highest (0.89) at +0.95 eV. Within 1.5 eV of the Fermi level it is lowest (0.18) at −0.60 eV."]}, "run_times": {"this_property": ["Our DFT code, r²SCAN single point with density of states (9 atoms, 324 k-points, 1,936-point k-mesh for the density of states): 39 s on 16 vCPUs (AMD EPYC)."]}}